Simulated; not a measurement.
{"formula": "SrMgCr(PO4)2", "space_group": "P-1", "property": "Bader charges", "method": {"name": "r²SCAN+U (U = 1 eV on Cr), with Bader's analysis of the density", "program": "our DFT code", "known_error": "In our tests on over 100 crystals, our DFT code's and VASP's mean charges of an element differed by 0.01 e in the median, and by about 0.3 e at most, in perchlorates, where our DFT code's match a calculation with all the electrons."}, "notes": ["Sites are numbered by element in the order of the structure's list, and are given only where an element's atoms differ by 0.05 e or more.", "A Bader charge is not an oxidation state: in a salt it's usually smaller, and in an alloy it also counts how the atoms share the space.", "Our own script averages the atoms' charges, and gives any maximum of the density on a bond between two like atoms of a non-metal or metalloid to those atoms.", "The remaining notes are on the crystal's structure and ground state.", "In our tests on oxides, the gap in r²SCAN with a U missed measured ones by 0.5 eV on average, and was about as often too wide as too narrow.", "r²SCAN+U can choose the wrong magnetic order, or give one to a crystal that really has none."], "values": {"mean_charges_e": {"Sr": 1.71, "Mg": 1.78, "Cr": 1.5, "P": 3.87, "O": -1.59}, "charges_of_unlike_sites_e": {"O1": -1.56, "O2": -1.58, "O3": -1.62, "O4": -1.56, "O5": -1.58, "O6": -1.6, "O7": -1.58, "O8": -1.64}, "mean_basin_volumes_Å3": {"Sr": 17.0, "Mg": 5.1, "Cr": 10.2, "P": 2.8, "O": 14.6}}, "structure": {"cell": {"a": 5.649, "b": 6.592, "c": 9.251, "alpha": 109.32, "beta": 102.17, "gamma": 98.69}, "sites": [["Sr", "2i", 0.2341, 0.2033, 0.4415], ["Mg", "2i", 0.5052, 0.4187, 0.1485], ["Cr", "2i", 0.1392, 0.8537, 0.0441], ["P", "2i", 0.1165, 0.5781, 0.2614], ["P", "2i", 0.3402, 0.0246, 0.7951], ["O", "2i", 0.121, 0.9311, 0.8486], ["O", "2i", 0.1303, 0.411, 0.0997], ["O", "2i", 0.1352, 0.4777, 0.7043], ["O", "2i", 0.1593, 0.8086, 0.2539], ["O", "2i", 0.2488, 0.9895, 0.6208], ["O", "2i", 0.3407, 0.5581, 0.3797], ["O", "2i", 0.4544, 0.1069, 0.1773], ["O", "2i", 0.4554, 0.2731, 0.904]], "relaxed_in": "r²SCAN+U (U = 1 eV on Cr)", "starting_structure": "a calculated one from the Materials Project"}, "ground_state": {"method": "r²SCAN+U", "program": "our DFT code", "energy_above_hull_meV_per_atom": 30, "magnetic_order": "antiferromagnetic"}, "run_times": {"this_property": ["Our DFT code, r²SCAN+U single point with Bader charges (26 atoms, 140 k-points, spin-polarised): 80 s on 16 vCPUs (AMD EPYC)."]}}